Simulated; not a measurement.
{"formula": "Na6OCl4", "space_group": "R-3c", "property": "refractive index and optical absorption", "method": {"name": "r²SCAN by independent particles, moved to HSE06's gap, without excitons, local fields, phonons or spin–orbit coupling", "program": "dft", "known_error": "In our tests on 54 crystals with direct gaps over 1.2 eV, it missed the refractive index measured below the gap by 3% on average, while Abbe numbers were about a quarter too high, and absorption near the edge was often only half the measured."}, "notes": ["The onsets share the error of HSE06's gap. In our tests on 150 semiconductors to which it gave 1 to 4 eV, HSE06 missed the measured gap by 0.3 eV on average, and was up to about 1 eV too narrow in ionic ones.", "The remaining notes are on the crystal's structure and ground state.", "The gap in r²SCAN is typically 20 to 30% too narrow, by our tests."], "structure": {"cell": {"a": 10.851, "c": 13.409}, "sites": [["Na", "36f", 0.0262, 0.1776, 0.4021], ["O", "6b", 0, 0, 0], ["Cl", "6a", 0, 0, 0.25], ["Cl", "18e", 0.3544, 0, 0.25]], "relaxed_in": "r²SCAN", "starting_structure": "a calculated one from the Alexandria database"}, "values": {"refractive_index_at_long_wavelengths": 1.57, "electronic_permittivity": 2.48, "refractive_index_at_589_nm": 1.6, "refractive_index_at_589_nm_by_polarisation": {"across c": 1.6, "along c": 1.59}, "birefringence_at_long_wavelengths": 0.009, "birefringence_at_589_nm": 0.012, "abbe_number": 33, "onset_of_direct_absorption_at_1_per_μm_eV": 3.68, "onset_above_band_gap_eV": 0.33, "onset_of_direct_absorption_at_10_per_μm_eV": 6.51, "direct_absorption_at_589_nm_per_μm": 0, "efficiency_of_an_ideal_solar_cell_0.5_μm_thick_by_direct_absorption_percent": 0.9}, "ground_state": {"method": "r²SCAN", "program": "dft", "energy_above_hull_meV_per_atom": 44, "magnetic_order": "none"}, "notes_on_the_results": {"notes": ["Every transition is moved up by 0.85 eV, which makes the least direct gap 3.35 eV, as in HSE06. That is also its band gap.", "The transition across r²SCAN's least direct gap, at Γ, is weak: its Kane energy 2|p|²/m is 0.23 eV, as a mean over polarisations (0.00 across c and 0.70 along c). The first transition at that point whose mean Kane energy is 1 eV or more lies 3.04 eV higher.", "Direct absorption that is under 1 per μm, but can still matter in a thick piece, begins at the least direct gap of 3.35 eV.", "Some polarisation reaches 1 per μm at 3.45 eV, and at 3.73 eV all of them do, a spread of 0.29 eV. By axis, it is first reached at 3.73 eV across c and 3.45 eV along c.", "Up to 10 eV, the mean ε₂, smoothed by 0.1 eV, has a peak of 2.8 at 9.7 eV."]}, "run_times": {"this_property": ["HSE06 single point with band energies (22 atoms, 3×3×3 k-mesh, bands at 5 k-points): 73 s on 16 vCPUs (Intel Xeon).", "r²SCAN single point with independent-particle optics (22 atoms, 54 k-points, 175 bands, k·p interpolation between the k-points): 1.7 min on 4 vCPUs (Intel Xeon).", "r²SCAN single point with independent-particle optics (22 atoms, 54 k-points, 1 k-point for the optics, 41 empty bands): 36 s on 4 vCPUs (Intel Xeon).", "Together these used 29 vCPU-minutes."]}}